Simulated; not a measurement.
{"formula": "RbSmCdSe3", "space_group": "Cmcm", "property": "band gap", "method": {"name": "HSE06, without phonons or spin–orbit coupling", "program": "our DFT code", "known_error": "In our tests on six semiconductors with 4f electrons in the core, HSE06's gap was narrower than the measured one, mostly an edge of absorption, by 0.35 eV on average and by up to 0.6."}, "notes": ["Real 4f levels can lie within the gap, and absorb light below it.", "The remaining notes are on the crystal's structure and ground state.", "Sm is calculated as trivalent, with its 4f electrons held in the core, so their moment and levels are left out. Its PAW file is pslibrary's, regenerated with an added f projector that was set by agreement with VASP.", "Sm's empty 4f level may really lie below the conduction band, and narrow the gap."], "values": {"band_gap_eV": 2.93, "gap_type": "direct", "valence_top_at": "Γ", "conduction_bottom_at": "Γ", "least_direct_gap_eV": 2.93}, "structure": {"cell": {"a": 4.292, "b": 15.061, "c": 11.195}, "sites": [["Rb", "4c", 0, 0.2549, 0.25], ["Sm", "4a", 0, 0, 0], ["Cd", "4c", 0, 0.54, 0.25], ["Se", "4c", 0, 0.933, 0.25], ["Se", "8f", 0, 0.3715, 0.551]], "relaxed_in": "r²SCAN+rVV10", "starting_structure": "a calculated one from the Alexandria database"}, "ground_state": {"method": "r²SCAN+rVV10", "program": "our DFT code", "energy_above_hull_meV_per_atom": 18, "band_gap_eV": 2.46, "magnetic_order_without_4f_moments": "none"}, "run_times": {"this_property": ["Our DFT code, HSE06 single point with band energies (12 atoms, 24 k-points, bands at 3 k-points): 93 s on 16 vCPUs (AMD EPYC)."]}}